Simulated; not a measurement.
{"material": "amorphous Si₆₆Al₃₄ oxynitride with 65% N", "family": "silicate glasses and oxynitrides", "design": {"base": "Si", "second": "Al", "second_percent": 34, "third": null, "third_percent": 0, "fourth": null, "fourth_percent": 0, "nitrogen": 65}, "nominal_atomic_percent": {"Al": 14.28, "N": 37.7, "O": 20.3, "Si": 27.72}, "method": "One cell of this glass, which learned potentials quenched from the melt and DFT then relaxed. One cell's values scatter about the glass's. Springs kept the hot anions from pairing. So fast a quench leaves more disorder than a real glass has, and the composition may really crystallise or unmix. VASP then calculated the cells in r²SCAN+rVV10 at one k-point, without spin. A cell counts as relaxed if no force is over 0.15 eV/Å. A learned potential proposes how the ions follow a strain or a field, and directions in which it slides are pinned. That can leave one cell's modulus a fifth too high. The moduli are Voigt's averages, an upper bound. Neighbours are counted within 1.32 times the cation's usual distance to its three nearest anions, and their means are over the cations. The mean bond length averages each kind of bond's median. The formation energy is from the elements' crystals and molecules, whose runs had their own cutoff and k-meshes, with no correction. The electrons' responses are plain r²SCAN's. The spectrum is of independent electrons on a finer mesh, with the empty bands raised by HSE06's shift. Tauc's line is fitted where α is 30,000 to 200,000 per cm, and no gap is given where it ends well below the cells' lowest transitions. The index is at 633 nm, from ε∞ in a finite field, with that spectrum's dispersion.", "check_against_measurements": {"summary": "Against measurements on dense films and bulk glasses of oxides and oxynitrides, this method's mean error, and its root-mean-square error in a change, were: density 1% low and 5% (45 cases); Young's modulus 18% low and 21% (29 cases); index 1% high and 3% (34 cases); dielectric constant κ 3% low and 37% (76 cases); Tauc gap 13% low and 23% (31 cases, and 1 with no value). Over amorphous materials of all sorts, they were 1% high and 2% for 50 bond lengths, and 1% high and 13% for 53 coordination numbers. No formation energy or thermal conductivity was compared.", "properties": {"density": {"bar": "met", "least_change_taken_as_resolved": "12%"}, "Young's modulus": {"bar": "missed, with an error in a change of 21% (23% among films), against a bar of 11% and 64% for predicting no change", "least_change_taken_as_resolved": "26%"}, "refractive index": {"bar": "missed, with an error in a change of 4.1% among films, against a bar of 3.5% and 19% for predicting no change", "least_change_taken_as_resolved": "7%"}, "dielectric constant κ": {"bar": "missed, with an error in a change of 37% (45% among films), against a bar of 15% and 90% for predicting no change", "least_change_taken_as_resolved": "57%"}, "Tauc gap": {"bar": "missed, with an error in a change of 23%, against a bar of 9% and 39% for predicting no change", "least_change_taken_as_resolved": "26%"}, "mean bond length": {"bar": "missed, with an error in a change of 2.7% among films, against a bar of 2% and 22% for predicting no change", "least_change_taken_as_resolved": "4%"}, "mean coordination number": {"bar": "missed, with an error in a change of 13% (15% among films), against a bar of 10% and 69% for predicting no change", "least_change_taken_as_resolved": "17%"}}}, "atoms_in_the_cell": {"Al": 14, "N": 38, "O": 20, "Si": 28}, "density_g_per_cm3": 2.973, "youngs_modulus_gpa": 209.005, "mean_coordination": 4.048, "mean_bond_length_angstrom": 1.759, "formation_energy_ev_per_atom": -1.738, "static_dielectric_constant": 8.045, "refractive_index": 1.895, "tauc_gap_ev": 5.059, "bulk_modulus_gpa": 141.858, "shear_modulus_gpa": 83.306, "electronic_dielectric_constant": 3.505, "hse06_gap_between_levels_at_gamma_ev": 4.23, "failures": [], "structure_from_the_learned_potential": {"cubic_cell_side_angstrom": 10.413, "positions_angstrom": {"Al": [[6.1, 7.428, 4.591], [1.868, 1.505, 7.936], [6.755, 0.937, 8.474], [6.243, 9.348, 6.996], [7.443, 3.795, 7.991], [10.371, 3.385, 9.719], [1.23, 8.698, 7.316], [7.534, 3.051, 3.402], [9.919, 2.789, 6.563], [8.63, 8.068, 0.46], [10.238, 4.738, 3.936], [7.885, 5.981, 2.496], [6.025, 6.587, 7.964], [9.891, 0.886, 9.531]], "N": [[4.358, 7.502, 1.563], [7.632, 7.345, 3.68], [0.545, 3.518, 2.739], [8.631, 4.102, 6.691], [0.527, 1.906, 0.532], [10.377, 6.615, 3.662], [2.372, 10.097, 1.329], [9.235, 6.342, 1.25], [6.945, 8.644, 0.965], [1.251, 7.469, 0.762], [1.772, 7.157, 8.35], [0.154, 2.201, 8.295], [9.807, 9.083, 7.316], [4.265, 6.933, 7.438], [1.896, 7.654, 5.884], [3.0, 3.207, 4.113], [3.177, 2.625, 1.477], [5.206, 1.301, 5.106], [5.252, 10.245, 8.198], [8.279, 4.699, 3.952], [4.355, 6.846, 4.614], [6.145, 3.159, 0.373], [8.949, 6.743, 6.073], [8.408, 2.5, 1.882], [9.94, 8.872, 1.84], [7.57, 0.156, 6.651], [8.082, 1.103, 9.771], [6.708, 5.894, 1.019], [8.52, 4.181, 9.81], [4.952, 9.742, 2.855], [8.98, 7.159, 9.215], [3.244, 5.984, 10.1], [0.527, 5.084, 9.818], [2.96, 1.219, 9.438], [6.348, 5.039, 8.689], [6.5, 2.39, 7.45], [2.995, 5.044, 6.255], [9.452, 9.237, 4.654]], "O": [[0.306, 9.777, 9.855], [3.455, 9.572, 5.054], [2.3, 10.143, 7.578], [5.456, 7.387, 9.549], [2.496, 8.264, 3.176], [7.151, 7.956, 7.559], [6.386, 6.004, 5.952], [4.598, 4.78, 1.789], [7.678, 2.147, 4.826], [5.214, 4.051, 5.221], [0.603, 3.899, 5.445], [5.893, 9.065, 5.283], [5.604, 2.85, 2.988], [2.439, 2.415, 6.612], [3.405, 8.826, 9.532], [10.225, 0.864, 2.976], [10.003, 1.151, 5.926], [6.162, 0.864, 1.17], [7.736, 10.277, 2.922], [2.307, 5.306, 2.239]], "Si": [[7.344, 1.91, 0.659], [6.757, 1.591, 6.011], [9.324, 9.947, 3.117], [8.844, 7.682, 7.577], [10.104, 2.212, 2.054], [4.85, 10.156, 4.531], [9.148, 7.541, 4.543], [1.593, 6.355, 9.852], [0.988, 9.182, 0.784], [4.844, 3.218, 1.474], [6.471, 9.915, 1.978], [6.825, 4.663, 10.246], [3.561, 5.957, 1.376], [2.339, 1.348, 0.592], [3.014, 8.006, 4.704], [2.244, 3.641, 5.632], [3.543, 8.967, 2.119], [9.359, 5.691, 10.028], [4.589, 5.516, 5.683], [2.6, 6.556, 6.953], [9.208, 10.178, 6.118], [0.113, 7.141, 2.055], [3.646, 10.223, 8.712], [3.819, 7.295, 9.098], [5.886, 7.353, 0.732], [2.247, 3.653, 2.601], [8.061, 5.279, 5.667], [4.646, 2.77, 4.397]]}}, "structure_relaxed_by_dft": {"cubic_cell_side_angstrom": 10.404, "positions_angstrom": {"Al": [[6.104, 7.435, 4.584], [1.868, 1.504, 7.929], [6.743, 0.943, 8.456], [6.213, 9.33, 7.007], [7.452, 3.794, 7.988], [10.364, 3.379, 9.711], [1.222, 8.674, 7.29], [7.527, 3.039, 3.392], [9.934, 2.792, 6.564], [8.633, 8.06, 0.47], [10.24, 4.732, 3.944], [7.88, 5.967, 2.504], [5.995, 6.593, 7.968], [9.876, 0.876, 9.508]], "N": [[4.356, 7.493, 1.578], [7.637, 7.336, 3.683], [0.541, 3.517, 2.738], [8.633, 4.091, 6.676], [0.517, 1.915, 0.524], [10.38, 6.603, 3.674], [2.348, 10.105, 1.346], [9.227, 6.334, 1.255], [6.951, 8.63, 0.983], [1.238, 7.465, 0.759], [1.772, 7.152, 8.343], [0.159, 2.2, 8.287], [9.794, 9.082, 7.318], [4.263, 7.042, 7.483], [1.898, 7.623, 5.873], [3.004, 3.216, 4.112], [3.158, 2.623, 1.468], [5.185, 1.286, 5.102], [5.238, 10.249, 8.198], [8.276, 4.689, 3.948], [4.36, 6.838, 4.58], [6.129, 3.153, 0.352], [8.925, 6.739, 6.081], [8.395, 2.511, 1.865], [9.927, 8.86, 1.856], [7.549, 0.156, 6.665], [8.074, 1.099, 9.747], [6.708, 5.872, 1.033], [8.51, 4.176, 9.783], [4.943, 9.739, 2.846], [8.971, 7.155, 9.217], [3.245, 5.989, 10.101], [0.531, 5.075, 9.827], [2.94, 1.222, 9.435], [6.349, 5.043, 8.671], [6.48, 2.406, 7.443], [3.081, 5.046, 6.26], [9.443, 9.231, 4.658]], "O": [[0.285, 9.768, 9.864], [3.441, 9.549, 5.033], [2.293, 10.12, 7.581], [5.465, 7.381, 9.577], [2.475, 8.247, 3.155], [7.136, 7.943, 7.556], [6.362, 5.981, 5.936], [4.592, 4.763, 1.804], [7.653, 2.121, 4.805], [5.272, 4.022, 5.117], [0.636, 3.929, 5.46], [5.883, 9.056, 5.284], [5.595, 2.801, 2.946], [2.461, 2.419, 6.617], [3.401, 8.854, 9.589], [10.211, 0.869, 2.965], [9.98, 1.16, 5.916], [6.157, 0.855, 1.144], [7.729, 10.284, 2.919], [2.303, 5.309, 2.241]], "Si": [[7.336, 1.909, 0.642], [6.74, 1.593, 6.008], [9.314, 9.942, 3.122], [8.829, 7.681, 7.581], [10.089, 2.218, 2.046], [4.838, 10.138, 4.523], [9.15, 7.531, 4.549], [1.597, 6.351, 9.844], [0.975, 9.175, 0.797], [4.83, 3.203, 1.451], [6.463, 9.909, 1.976], [6.809, 4.661, 10.23], [3.568, 5.951, 1.38], [2.309, 1.349, 0.59], [2.998, 7.984, 4.68], [2.278, 3.654, 5.646], [3.528, 8.967, 2.107], [9.352, 5.685, 10.025], [4.625, 5.464, 5.559], [2.66, 6.574, 6.961], [9.188, 10.176, 6.121], [0.12, 7.123, 2.063], [3.638, 10.222, 8.718], [3.82, 7.332, 9.131], [5.891, 7.339, 0.763], [2.241, 3.654, 2.599], [8.051, 5.267, 5.662], [4.642, 2.731, 4.353]]}}, "run_times": ["melt and quench on the learned potential PET-MAD-S 1.6 (with VASP's single points, to correct its pressure), 6 runs (100 atoms): 3,078 to 6,286 s each on 4 vCPUs (AMD EPYC, Intel Xeon).", "r²SCAN+rVV10 relaxation in VASP, 6 runs (100 atoms): 209 to 609 s each on 16 vCPUs (AMD EPYC, Intel Xeon).", "r²SCAN response to a field in VASP, 4 runs (100 atoms): 680 to 1,064 s each on 16 vCPUs (AMD EPYC, Intel Xeon).", "r²SCAN+rVV10 force constants in VASP, 4 runs (100 atoms): 308 to 628 s each on 16 vCPUs (AMD EPYC, Intel Xeon).", "r²SCAN+rVV10 elastic constants in VASP, 5 runs (100 atoms): 467 to 769 s each on 16 vCPUs (AMD EPYC, Intel Xeon).", "HSE06 levels in VASP, 4 runs (100 atoms): 90 to 108 s each on 16 vCPUs (AMD EPYC).", "r²SCAN optical spectrum in VASP, 4 runs (100 atoms): 282 to 530 s each on 16 vCPUs (AMD EPYC, Intel Xeon).", "r²SCAN+rVV10 elastic constants in VASP, with no result: 771 s on 16 vCPUs (AMD EPYC)."]}